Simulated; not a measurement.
{"formula": "W4Cr3", "space_group": "P6/mmm", "property": "plasma frequency and Fermi velocity", "method": {"name": "r²SCAN", "program": "The DFT code and BoltzTraP2 26.3.1", "known_error": "In our tests on 28 metals, its plasma frequencies missed the measured ones by 13% in the median and were mostly too high, most of all in the magnets Fe and FeSn, at 1.7 and 2.6 times the measured."}, "notes": ["BoltzTraP2 interpolated the bands from 7317 irreducible k-points. The sums over the Fermi surface are at 300 K, without spin–orbit coupling. The plasma frequency is Drude's, unscreened. All electrons are taken to have one mean free path λ, which isn't calculated. Correlations that make electrons heavier are left out.", "The remaining notes are on the crystal's structure and ground state.", "r²SCAN puts the magnetic metals Cr, Fe and Co too low in energy beside many of their compounds, so one that has been made can seem unstable, most of all where that element is among its competing phases."], "caution": "The crystal's structure or ground state is in some doubt; see the notes after the results.", "structure": {"cell": {"a": 4.79, "c": 4.962}, "sites": [["W", "2c", "1/3", "2/3", 0], ["W", "2e", 0, 0, 0.2482], ["Cr", "3g", 0.5, 0, 0.5]], "relaxed_in": "r²SCAN", "starting_structure": "a calculated one from the Alexandria database"}, "values": {"plasma_frequency_eV": 4.39, "rms_fermi_velocity_1e5_m_per_s": 2.92, "resistivity_times_mean_free_path_1e-16_ohm_m2": 9.86, "lowest_plasma_frequency_eV": 4.25, "highest_plasma_frequency_eV": 4.64, "resistivity_times_mean_free_path_along_best_axis_1e-16_ohm_m2": 9.02, "resistivity_times_mean_free_path_along_worst_axis_1e-16_ohm_m2": 10.3}, "ground_state": {"method": "r²SCAN", "program": "dft", "energy_above_hull_meV_per_atom": 214, "magnetic_order": "none"}, "notes_on_the_results": {"notes": ["The plasma frequency is 4.25 eV in the ab plane and 4.64 along c, with a root mean square of 4.39. On their own k-mesh, these sums have 1.22 states per eV and atom at the Fermi level.", "The resistivity times λ is 10.3 × 10⁻¹⁶ Ω m² in the ab plane and 9.02 along c, with a harmonic mean of 9.86.", "The remaining notes are on the crystal's structure and ground state.", "Spin–orbit coupling takes the ground state's density of states at the Fermi level from 1.08 to 0.65 per eV per atom. So large a change may come from a sharp peak, and is then unreliable."]}, "run_times": {"this_property": ["r²SCAN single point with band energies, 2 runs (7 atoms, 8×8×8 k-mesh): 12 s (bands at 84 k-points) and 15 s (bands at 168 k-points) on 4 vCPUs (AMD EPYC).", "r²SCAN single point with band energies, 14 runs (7 atoms, 8×8×8 k-mesh): from 6 s (bands at 400 k-points) to 15 s (bands at 1,463 k-points) on 16 vCPUs, summing to 2.5 min.", "BoltzTraP2, band interpolation and Boltzmann transport, 5 runs (7 atoms, 8 bands): from 5 s (84 irreducible k-points) to 72 s (2,660 irreducible k-points) on 4 vCPUs (AMD EPYC), summing to 1.8 min.", "BoltzTraP2, band interpolation and Boltzmann transport (7 atoms, 8 bands, 7,317 irreducible k-points): 5.4 min on 32 vCPUs (Intel Xeon).", "Together these used 3.7 vCPU-hours."]}}